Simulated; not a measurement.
{"material": "AuZn on Ga₂AsP(110)", "family": "metallic compounds on III–V and II–VI semiconductors", "design": {"semiconductor": "Ga2AsP", "face": "(110)", "contact": "AuZn"}, "name": "AuZn on Ga₂AsP(110)", "semiconductor": "Ga2AsP", "semiconductor_face": "(110)", "contact": "AuZn", "contact_structure": "relaxed from COD 1510322", "contact_space_group": "Pm-3m", "spin": "none, so any magnetic order is left out", "terminating_element": null, "segregated_element": null, "method": "Periodic cells of alternating semiconductor and contact, each with two interfaces and its own orientation of the contact, which takes the strain. The learned potential PET-MAD chose each cell's endings and arrangement. Our DFT code then relaxed all but the semiconductor's middle in r²SCAN (PAW, 480 eV). A barrier joins r²SCAN's Fermi level to the bulk's HSE06 band edges through the electrostatic potential in that middle, with spin–orbit coupling in the valence edge. It and the interface energy are means of the cell's two interfaces. The interface energy is against the bulk semiconductor and the strained contact, whose strain energy is the learned potential's, at the chemical potentials given, which are in the middle of any range that is left free, and against the pure element for any added atoms. That with no reservoir has each cell at the potentials that favour it least, of those that the two crystals allow with the difference between the two mixed elements held as given. A relaxation has settled once its forces are under 0.12 eV/Å and the next step promises under 0.03 eV, or once they are under 0.35 eV/Å and two steps have gained under 0.03 eV.", "check_against_measurements": {"summary": "This method failed its comparison with measurements on such contacts. Against 47 published barriers of cleanly laid contacts on III–V crystals, nearly all pure metals and two on an antimony-covered face, it was 0.30 eV off (root mean square), and 0.19 eV too low on average. The difference between two contacts on one crystal was 0.22 eV off, which is worse than the 0.17 eV of predicting none, though the difference between two semiconductors under one metal did beat that. These compounds, the ordered alloys and interface energies are unchecked. So these values are this method's, and aren't known to be a real contact's.", "properties": {}}, "notes": ["arsenic's chemical potential is against its layers as r²SCAN relaxed them, which lie much further apart than in grey arsenic", "every interface is clean and at 0 K; the search lets the outer 3 to 4 Å of each crystal mix, which for a reactive metal can take up most or all of the contact, as that may be only 11 Å thick", "the search is short and can miss the lowest arrangement, and the barriers have no image lowering or band bending", "the k-mesh is shifted to leave out the zone's centre, so states at a band's very edge aren't sampled; a negative barrier means that the Fermi level lies in the band, and its size is rough", "VASP supplied the band edges' small steps from the k-mesh to the true extrema, and the spin–orbit shift", "the two mixed elements' chemical potentials differ as the energies of formation of GaAs and GaP do, or as nearly as the contact allows", "Ga₂AsP is an ordered crystal, which stands for the alloy with equal parts"], "electron_barrier_eV": 1.27, "hole_barrier_eV": 0.54, "hse06_band_gap_eV": 1.81, "interface_energy_J_per_m2": 0.74, "interface_energy_with_no_reservoir_J_per_m2": 0.82, "values_are": "means over the cells", "cells_without_a_result": 0, "barrier_standard_error_eV": 0.07, "barrier_standard_error_is": "from the 0.14 eV by which such a contact's cells usually scatter", "chemical_potentials_against_the_elements_eV": {"Ga": -0.44, "As": -0.44, "P": -0.59, "Au": -0.22, "Zn": -0.22}, "cells": [{"contact_face": "(111)", "contact_strains_percent": [1.9, -0.1], "area_angstrom2": 87.4, "formula": "As28Au36Ga56P28Zn40", "electron_barrier_eV": 1.38, "hole_barrier_eV": 0.43, "interface_energy_J_per_m2": 0.71, "rough_electron_barriers_at_the_semiconductors_upper_and_lower_faces_from_the_field_in_its_middle_eV": [1.29, 1.47], "k_mesh": [4, 2, 1], "largest_force_eV_per_angstrom": 0.056, "relaxation_settled": true, "thickest_mixed_layer_angstrom": 0.0, "contact_atoms": 76, "contact_atoms_over_3.6_angstrom_from_the_semiconductors": 56, "structure_from_the_learned_potential": {"lattice_angstrom": [[-7.861, 0.0, 0.0], [-3.93, -11.122, 0.0], [1.142, 0.029, 42.292]], "species": ["Au", "Au", "Au", "Au", "Zn", "Zn", "Zn", "Zn", "Au", "Au", "Au", "Zn", "Au", "Au", "Au", "Zn", "Au", "Zn", "Zn", "Zn", "Zn", "Ga", "Ga", "Ga", "Ga", "P", "P", "P", "P", "As", "As", "As", "As", "Ga", "Ga", "Ga", "Ga", "P", "P", "P", "P", "Ga", "Ga", "Ga", "Ga", "Ga", "Ga", "Ga", "Ga", "As", "As", "As", "As", "Ga", "P", "Ga", "P", "Ga", "P", "Ga", "P", "As", "Ga", "As", "Ga", "As", "Ga", "As", "Ga", "Ga", "P", "Ga", "P", "Ga", "P", "Ga", "P", "As", "Ga", "As", "Ga", "As", "Ga", "As", "Ga", "Ga", "P", "Ga", "P", "Ga", "P", "Ga", "P", "As", "Ga", "As", "Ga", "As", "Ga", "As", "Ga", "Ga", "P", "Ga", "P", "Ga", "P", "Ga", "P", "As", "As", "As", "As", "Ga", "Ga", "Ga", "Ga", "Ga", "Ga", "Ga", "Ga", "P", "P", "P", "P", "As", "As", "Ga", "As", "As", "Ga", "Ga", "Ga", "Zn", "Zn", "Zn", "Zn", "Au", "Zn", "Au", "Au", "Au", "Au", "Zn", "Zn", "Au", "Zn", "Zn", "Zn", "Au", "Au", "Au", "Au", "Zn", "Zn", "Zn", "Zn", "Zn", "Au", "Au", "Au", "Au", "Au", "Zn", "Zn", "Zn", "Zn", "Zn", "Au", "Au", "Au", "Au", "Au", "Zn", "Zn", "Zn", "Zn", "Zn", "Au", "Au", "Au", "Au", "Au", "Zn", "Zn", "Zn", "Zn", "Zn"], "cartesian_positions_angstrom": [[-4.608, -1.109, -18.938], [-4.755, -5.5, -18.914], [-1.131, -2.995, -18.129], [-8.666, -7.563, -18.855], [-6.057, -7.521, -17.858], [-2.029, -0.392, -17.696], [-6.372, -2.826, -17.73], [-2.039, -5.452, -17.62], [-4.314, -9.442, -17.185], [-3.858, -3.578, -17.082], [-7.532, -9.495, -17.008], [-9.863, -10.507, -17.446], [-3.879, -6.684, -16.157], [-7.755, -1.017, -16.203], [-7.987, -6.613, -16.154], [-5.953, -5.058, -16.369], [-4.052, -0.971, -16.052], [-1.924, -2.574, -15.557], [-5.886, -8.17, -15.334], [-9.842, -8.372, -15.627], [-5.898, -2.523, -15.202], [-7.827, 0.038, -13.889], [-7.894, -5.499, -13.884], [-3.873, -5.511, -13.884], [-3.942, 0.084, -13.783], [-1.947, -4.09, -13.765], [-5.873, -9.731, -13.655], [-9.83, -9.693, -13.698], [-5.885, -4.199, -13.631], [-7.86, -6.938, -11.87], [-7.849, -1.379, -11.861], [-3.912, -6.926, -11.86], [-3.92, -1.388, -11.822], [-1.948, -2.821, -11.771], [-5.88, -8.367, -11.738], [-9.824, -8.376, -11.757], [-5.89, -2.816, -11.707], [-1.955, -4.167, -9.817], [-5.887, -9.722, -9.791], [-9.821, -9.729, -9.807], [-5.893, -4.18, -9.78], [-7.858, -5.522, -9.874], [-7.854, 0.047, -9.873], [-3.92, -5.51, -9.87], [-3.922, 0.051, -9.852], [-1.958, -2.825, -7.859], [-9.82, -8.389, -7.854], [-5.889, -8.382, -7.843], [-5.891, -2.827, -7.839], [-7.858, -6.95, -7.88], [-7.853, -1.386, -7.883], [-3.921, -6.946, -7.882], [-3.926, -1.389, -7.872], [-7.86, -5.521, -5.908], [-9.824, -9.735, -5.892], [-3.926, -5.52, -5.907], [-5.893, -9.734, -5.887], [-7.858, -11.081, -5.903], [-5.893, -4.176, -5.885], [-3.928, -11.083, -5.907], [-1.963, -4.172, -5.895], [-7.861, -6.951, -3.931], [-9.826, -8.391, -3.931], [-3.93, -6.951, -3.931], [-5.896, -8.391, -3.931], [-3.93, -1.39, -3.931], [-5.896, -2.83, -3.931], [-7.861, -1.39, -3.931], [-1.965, -2.83, -3.931], [-7.861, -5.512, -1.965], [-9.826, -9.732, -1.965], [-3.93, -5.512, -1.965], [-5.896, -9.732, -1.965], [-7.861, -11.073, -1.965], [-5.896, -4.171, -1.965], [-3.93, -11.073, -1.965], [-1.965, -4.171, -1.965], [-7.861, -6.951, 0.0], [-9.826, -8.391, 0.0], [-3.93, -6.951, 0.0], [-5.896, -8.391, 0.0], [-3.93, -1.39, 0.0], [-5.896, -2.83, 0.0], [-7.861, -1.39, 0.0], [-1.965, -2.83, 0.0], [-7.861, -5.512, 1.965], [-9.826, -9.732, 1.965], [-3.93, -5.512, 1.965], [-5.896, -9.732, 1.965], [-7.861, -11.073, 1.965], [-5.896, -4.171, 1.965], [-3.93, -11.073, 1.965], [-1.965, -4.171, 1.965], [-7.861, -6.951, 3.931], [-9.826, -8.391, 3.931], [-3.93, -6.951, 3.931], [-5.896, -8.391, 3.931], [-3.93, -1.39, 3.931], [-5.896, -2.83, 3.931], [-7.861, -1.39, 3.931], [-1.965, -2.83, 3.931], [-7.862, -5.518, 5.898], [-9.827, -9.742, 5.888], [-3.937, -5.516, 5.889], [-5.904, -9.731, 5.912], [-7.861, -11.086, 5.912], [-5.899, -4.168, 5.898], [-3.939, -11.073, 5.894], [-1.97, -4.176, 5.898], [-3.938, -6.981, 7.834], [-7.874, -1.38, 7.854], [-7.867, -6.956, 7.863], [-3.927, -1.384, 7.894], [-5.901, -2.805, 7.856], [-1.969, -2.824, 7.863], [-9.822, -8.406, 7.857], [-5.912, -8.405, 7.906], [-3.938, -5.476, 9.724], [-7.863, -5.51, 9.815], [-7.882, 0.033, 9.837], [-3.929, 0.024, 9.893], [-1.976, -4.167, 9.834], [-9.827, -9.766, 9.812], [-5.899, -4.16, 9.81], [-5.913, -9.732, 9.909], [-3.936, -7.006, 11.654], [-7.882, -1.468, 11.743], [-9.776, -8.405, 11.738], [-7.881, -6.884, 11.81], [-3.952, -1.342, 11.924], [-2.028, -2.85, 11.829], [-5.88, -2.862, 11.807], [-5.963, -8.419, 11.928], [-3.762, -5.145, 13.16], [-0.121, -0.132, 13.684], [-7.953, -5.383, 13.698], [-3.645, -0.091, 14.026], [-9.739, -9.621, 13.935], [-3.634, -7.766, 14.143], [-5.769, -3.917, 14.098], [-1.979, -3.688, 14.245], [-5.792, -9.336, 14.33], [-5.889, -1.214, 15.127], [-5.954, -6.362, 15.092], [-7.999, -8.019, 15.101], [-1.696, -1.065, 15.581], [-7.69, -2.986, 15.641], [-3.332, -5.512, 15.649], [-11.338, -10.296, 15.98], [-8.443, -5.668, 16.29], [-8.509, -10.2, 16.535], [-4.776, -3.376, 16.692], [-4.44, -7.836, 16.636], [-6.005, -1.133, 17.797], [-5.867, -10.121, 17.196], [-9.763, -7.902, 17.439], [-5.861, -5.563, 17.734], [-2.088, -3.337, 17.01], [-3.123, -5.602, 18.218], [-7.401, -3.422, 18.268], [-3.279, -1.182, 18.081], [-11.216, -9.971, 18.546], [-7.163, -7.904, 17.914], [-4.794, -3.241, 19.314], [-8.564, -1.137, 19.064], [-8.596, -10.01, 19.27], [-4.792, -7.641, 19.245], [-8.482, -5.773, 19.078], [-10.072, -7.805, 20.225], [-6.182, -5.41, 20.432], [-2.058, -3.328, 19.804], [-6.15, -0.959, 20.49], [-6.011, -10.058, 19.932], [-3.52, -5.404, 20.786], [-7.535, -3.235, 21.202], [-3.478, -1.104, 20.735], [-11.443, -9.871, 21.315], [-7.401, -7.841, 20.726], [-8.897, -9.813, 22.132], [-4.859, -7.641, 21.849], [-8.85, -5.601, 21.789], [-4.907, -3.225, 21.964], [-8.788, -0.977, 21.931], [-10.208, -7.769, 23.189], [-6.383, -5.1, 23.297], [-2.17, -3.301, 22.541], [-6.362, -0.792, 23.183], [-6.214, -9.837, 22.624]]}, "structure_relaxed_in_r2scan": {"lattice_angstrom": [[-7.861, 0.0, 0.0], [-3.93, -11.122, 0.0], [1.303, 0.07, 42.318]], "species": ["Au", "Au", "Au", "Au", "Zn", "Zn", "Zn", "Zn", "Au", "Au", "Au", "Zn", "Au", "Au", "Au", "Zn", "Au", "Zn", "Zn", "Zn", "Zn", "Ga", "Ga", "Ga", "Ga", "P", "P", "P", "P", "As", "As", "As", "As", "Ga", "Ga", "Ga", "Ga", "P", "P", "P", "P", "Ga", "Ga", "Ga", "Ga", "Ga", "Ga", "Ga", "Ga", "As", "As", "As", "As", "Ga", "P", "Ga", "P", "Ga", "P", "Ga", "P", "As", "Ga", "As", "Ga", "As", "Ga", "As", "Ga", "Ga", "P", "Ga", "P", "Ga", "P", "Ga", "P", "As", "Ga", "As", "Ga", "As", "Ga", "As", "Ga", "Ga", "P", "Ga", "P", "Ga", "P", "Ga", "P", "As", "Ga", "As", "Ga", "As", "Ga", "As", "Ga", "Ga", "P", "Ga", "P", "Ga", "P", "Ga", "P", "As", "As", "As", "As", "Ga", "Ga", "Ga", "Ga", "Ga", "Ga", "Ga", "Ga", "P", "P", "P", "P", "As", "As", "Ga", "As", "As", "Ga", "Ga", "Ga", "Zn", "Zn", "Zn", "Zn", "Au", "Zn", "Au", "Au", "Au", "Au", "Zn", "Zn", "Au", "Zn", "Zn", "Zn", "Au", "Au", "Au", "Au", "Zn", "Zn", "Zn", "Zn", "Zn", "Au", "Au", "Au", "Au", "Au", "Zn", "Zn", "Zn", "Zn", "Zn", "Au", "Au", "Au", "Au", "Au", "Zn", "Zn", "Zn", "Zn", "Zn", "Au", "Au", "Au", "Au", "Au", "Zn", "Zn", "Zn", "Zn", "Zn"], "cartesian_positions_angstrom": [[-4.73, -1.166, -18.944], [-4.827, -5.514, -18.898], [-1.166, -2.98, -18.115], [-8.705, -7.558, -18.879], [-6.041, -7.555, -17.837], [-2.034, -0.399, -17.721], [-6.401, -2.917, -17.719], [-2.04, -5.455, -17.592], [-4.32, -9.452, -17.116], [-3.87, -3.577, -17.114], [-7.513, -9.504, -16.987], [-9.851, -10.509, -17.424], [-3.87, -6.691, -16.162], [-7.756, -1.018, -16.222], [-7.985, -6.657, -16.161], [-5.941, -5.074, -16.257], [-4.04, -0.972, -16.082], [-1.95, -2.563, -15.529], [-5.899, -8.111, -15.285], [-9.868, -8.419, -15.652], [-5.905, -2.502, -15.21], [-7.79, 0.055, -13.895], [-7.892, -5.492, -13.897], [-3.87, -5.508, -13.893], [-3.915, 0.095, -13.818], [-1.946, -4.093, -13.76], [-5.851, -9.73, -13.654], [-9.797, -9.684, -13.684], [-5.881, -4.185, -13.636], [-7.845, -6.938, -11.872], [-7.845, -1.369, -11.86], [-3.906, -6.916, -11.851], [-3.908, -1.372, -11.828], [-1.947, -2.822, -11.77], [-5.864, -8.373, -11.732], [-9.817, -8.37, -11.752], [-5.88, -2.796, -11.697], [-1.948, -4.161, -9.816], [-5.883, -9.721, -9.791], [-9.814, -9.721, -9.805], [-5.884, -4.171, -9.783], [-7.851, -5.511, -9.876], [-7.848, 0.062, -9.866], [-3.913, -5.499, -9.862], [-3.919, 0.059, -9.848], [-1.956, -2.821, -7.854], [-9.819, -8.386, -7.847], [-5.887, -8.38, -7.839], [-5.89, -2.82, -7.835], [-7.856, -6.946, -7.887], [-7.853, -1.381, -7.884], [-3.921, -6.944, -7.882], [-3.923, -1.385, -7.873], [-7.859, -5.516, -5.909], [-9.822, -9.732, -5.889], [-3.925, -5.514, -5.906], [-5.892, -9.732, -5.886], [-7.857, -11.074, -5.902], [-5.893, -4.174, -5.885], [-3.927, -11.074, -5.905], [-1.961, -4.169, -5.894], [-7.861, -6.951, -3.931], [-9.826, -8.391, -3.931], [-3.93, -6.951, -3.931], [-5.896, -8.391, -3.931], [-3.93, -1.39, -3.931], [-5.896, -2.83, -3.931], [-7.861, -1.39, -3.931], [-1.965, -2.83, -3.931], [-7.861, -5.512, -1.965], [-9.826, -9.732, -1.965], [-3.93, -5.512, -1.965], [-5.896, -9.732, -1.965], [-7.861, -11.073, -1.965], [-5.896, -4.171, -1.965], [-3.93, -11.073, -1.965], [-1.965, -4.171, -1.965], [-7.861, -6.951, 0.0], [-9.826, -8.391, 0.0], [-3.93, -6.951, 0.0], [-5.896, -8.391, 0.0], [-3.93, -1.39, 0.0], [-5.896, -2.83, 0.0], [-7.861, -1.39, 0.0], [-1.965, -2.83, 0.0], [-7.861, -5.512, 1.965], [-9.826, -9.732, 1.965], [-3.93, -5.512, 1.965], [-5.896, -9.732, 1.965], [-7.861, -11.073, 1.965], [-5.896, -4.171, 1.965], [-3.93, -11.073, 1.965], [-1.965, -4.171, 1.965], [-7.861, -6.951, 3.931], [-9.826, -8.391, 3.931], [-3.93, -6.951, 3.931], [-5.896, -8.391, 3.931], [-3.93, -1.39, 3.931], [-5.896, -2.83, 3.931], [-7.861, -1.39, 3.931], [-1.965, -2.83, 3.931], [-7.866, -5.514, 5.894], [-9.829, -9.737, 5.896], [-3.94, -5.51, 5.885], [-5.905, -9.727, 5.913], [-7.863, -11.078, 5.906], [-5.903, -4.165, 5.901], [-3.941, -11.068, 5.89], [-1.972, -4.171, 5.903], [-3.946, -6.98, 7.832], [-7.88, -1.376, 7.854], [-7.875, -6.952, 7.862], [-3.937, -1.384, 7.89], [-5.911, -2.806, 7.858], [-1.976, -2.821, 7.867], [-9.828, -8.403, 7.866], [-5.922, -8.405, 7.906], [-3.956, -5.459, 9.711], [-7.881, -5.499, 9.812], [-7.892, 0.038, 9.839], [-3.944, 0.028, 9.888], [-1.989, -4.156, 9.839], [-9.838, -9.763, 9.824], [-5.917, -4.15, 9.816], [-5.926, -9.731, 9.908], [-3.973, -6.999, 11.637], [-7.895, -1.467, 11.738], [-9.819, -8.393, 11.761], [-7.909, -6.877, 11.802], [-3.974, -1.357, 11.914], [-2.036, -2.864, 11.865], [-5.913, -2.89, 11.853], [-5.988, -8.411, 11.934], [-3.77, -5.15, 13.154], [-0.192, -0.119, 13.664], [-7.977, -5.316, 13.636], [-3.623, -0.05, 13.954], [-9.797, -9.682, 13.94], [-3.6, -7.727, 14.123], [-5.789, -3.956, 14.147], [-2.03, -3.7, 14.282], [-5.794, -9.3, 14.342], [-5.898, -1.233, 15.123], [-5.987, -6.462, 15.04], [-8.052, -8.035, 15.033], [-1.746, -1.086, 15.588], [-7.722, -2.997, 15.597], [-3.408, -5.53, 15.644], [-11.393, -10.336, 15.997], [-8.415, -5.673, 16.232], [-8.497, -10.207, 16.491], [-4.733, -3.373, 16.678], [-4.428, -7.871, 16.634], [-6.012, -1.13, 17.791], [-5.886, -10.128, 17.206], [-9.77, -7.918, 17.396], [-5.859, -5.574, 17.706], [-2.069, -3.355, 17.027], [-3.147, -5.603, 18.227], [-7.402, -3.426, 18.233], [-3.328, -1.179, 18.118], [-11.243, -9.99, 18.576], [-7.18, -7.912, 17.85], [-4.773, -3.274, 19.301], [-8.558, -1.153, 19.036], [-8.6, -9.993, 19.23], [-4.85, -7.657, 19.258], [-8.473, -5.793, 19.045], [-10.057, -7.812, 20.175], [-6.154, -5.387, 20.408], [-2.021, -3.347, 19.808], [-6.117, -0.934, 20.507], [-6.055, -10.084, 19.951], [-3.491, -5.4, 20.817], [-7.485, -3.222, 21.236], [-3.452, -1.153, 20.774], [-11.394, -9.847, 21.365], [-7.376, -7.816, 20.728], [-8.816, -9.777, 22.122], [-4.778, -7.609, 21.879], [-8.797, -5.595, 21.772], [-4.863, -3.238, 21.96], [-8.728, -0.959, 21.943], [-10.089, -7.735, 23.202], [-6.304, -5.081, 23.316], [-2.093, -3.297, 22.551], [-6.236, -0.766, 23.205], [-6.148, -9.825, 22.66]]}}, {"contact_face": "(100)", "contact_strains_percent": [1.9, -3.9], "area_angstrom2": 87.4, "formula": "As28Au37Ga52P24Zn42", "electron_barrier_eV": 1.36, "hole_barrier_eV": 0.45, "interface_energy_J_per_m2": 0.76, "k_mesh": [4, 4, 1], "largest_force_eV_per_angstrom": 0.039, "relaxation_settled": true, "thickest_mixed_layer_angstrom": 0.0, "contact_atoms": 79, "contact_atoms_over_3.6_angstrom_from_the_semiconductors": 60, "structure_from_the_learned_potential": {"lattice_angstrom": [[7.861, 5.561, 0.0], [-7.861, 5.561, 0.0], [1.647, 2.486, 40.67]], "species": ["Zn", "Zn", "Zn", "Zn", "Zn", "Zn", "Zn", "Zn", "Zn", "Au", "Au", "Au", "Au", "Au", "Au", "Au", "Zn", "Au", "Zn", "Zn", "Zn", "Au", "Zn", "Au", "Zn", "Zn", "Ga", "As", "Ga", "As", "As", "As", "Ga", "Ga", "P", "P", "P", "P", "Ga", "Ga", "Ga", "Ga", "Ga", "Ga", "Ga", "Ga", "As", "As", "As", "As", "Ga", "P", "Ga", "P", "Ga", "P", "Ga", "P", "As", "Ga", "As", "Ga", "As", "Ga", "As", "Ga", "Ga", "P", "Ga", "P", "Ga", "P", "Ga", "P", "As", "Ga", "As", "Ga", "As", "Ga", "As", "Ga", "Ga", "P", "Ga", "P", "Ga", "P", "Ga", "P", "As", "Ga", "As", "Ga", "As", "Ga", "As", "Ga", "Ga", "P", "Ga", "P", "Ga", "P", "Ga", "P", "As", "As", "As", "As", "Ga", "Ga", "Ga", "Ga", "Ga", "Ga", "Ga", "Ga", "P", "P", "P", "P", "Ga", "As", "Ga", "As", "Ga", "As", "As", "Ga", "Zn", "Zn", "Zn", "Zn", "Zn", "Zn", "Zn", "Zn", "Au", "Au", "Au", "Au", "Au", "Au", "Au", "Au", "Au", "Zn", "Zn", "Zn", "Zn", "Zn", "Zn", "Zn", "Zn", "Zn", "Au", "Au", "Au", "Au", "Au", "Au", "Au", "Au", "Au", "Zn", "Zn", "Zn", "Zn", "Zn", "Zn", "Zn", "Zn", "Zn", "Au", "Au", "Au", "Au", "Au", "Au", "Au", "Au", "Au"], "cartesian_positions_angstrom": [[-0.856, 3.341, -17.356], [-0.012, 10.118, -17.206], [3.603, 4.152, -17.136], [-3.478, 5.513, -17.078], [1.051, 5.987, -17.167], [5.153, 6.638, -17.098], [-1.849, 7.82, -17.001], [1.919, 1.629, -17.055], [2.621, 8.193, -17.013], [-0.405, 1.245, -15.816], [-1.104, 5.394, -15.82], [-5.636, 4.872, -15.689], [0.309, 8.141, -15.524], [-3.111, 3.343, -15.607], [1.54, 3.974, -15.547], [5.619, 4.526, -15.444], [-4.018, 8.166, -14.864], [2.688, 7.537, -14.139], [-0.721, 3.278, -14.16], [0.069, 10.479, -14.057], [5.379, 6.858, -13.976], [-1.842, 7.197, -13.908], [3.418, 5.11, -14.039], [1.722, 1.501, -13.906], [-3.897, 5.599, -13.81], [0.642, 5.934, -13.762], [-1.968, 2.689, -11.871], [0.075, 4.284, -11.887], [2.022, 8.32, -11.763], [-3.879, 4.219, -11.825], [0.007, 9.696, -11.808], [3.925, 4.189, -11.82], [1.978, 2.725, -11.73], [-1.994, 8.306, -11.698], [5.923, 6.977, -9.856], [1.976, 6.942, -9.838], [-5.896, 6.941, -9.795], [-1.991, 6.946, -9.78], [0.009, 11.175, -9.854], [3.95, 5.621, -9.86], [-0.024, 5.635, -9.836], [-3.943, 5.594, -9.818], [-1.954, 2.732, -7.87], [1.964, 8.294, -7.864], [1.978, 2.742, -7.855], [-1.965, 8.305, -7.834], [0.001, 9.734, -7.877], [3.94, 4.188, -7.876], [0.007, 4.173, -7.88], [-3.928, 4.156, -7.86], [-3.931, 5.601, -5.899], [1.962, 6.948, -5.896], [0.006, 0.042, -5.905], [-1.967, 6.947, -5.884], [-0.001, 5.604, -5.903], [5.901, 6.948, -5.897], [3.932, 5.608, -5.901], [-5.892, 6.953, -5.891], [-3.93, 4.171, -3.931], [1.965, 8.293, -3.931], [0.0, 9.732, -3.931], [-1.965, 8.293, -3.931], [0.0, 4.171, -3.931], [-1.965, 2.732, -3.931], [3.93, 4.171, -3.931], [1.965, 2.732, -3.931], [-3.93, 5.61, -1.965], [1.965, 6.951, -1.965], [0.0, 0.049, -1.965], [-1.965, 6.951, -1.965], [0.0, 5.61, -1.965], [5.896, 6.951, -1.965], [3.93, 5.61, -1.965], [-5.896, 6.951, -1.965], [-3.93, 4.171, 0.0], [1.965, 8.293, 0.0], [0.0, 9.732, 0.0], [-1.965, 8.293, 0.0], [0.0, 4.171, 0.0], [-1.965, 2.732, 0.0], [3.93, 4.171, 0.0], [1.965, 2.732, 0.0], [-3.93, 5.61, 1.965], [1.965, 6.951, 1.965], [0.0, 0.049, 1.965], [-1.965, 6.951, 1.965], [0.0, 5.61, 1.965], [5.896, 6.951, 1.965], [3.93, 5.61, 1.965], [-5.896, 6.951, 1.965], [-3.93, 4.171, 3.931], [1.965, 8.293, 3.931], [0.0, 9.732, 3.931], [-1.965, 8.293, 3.931], [0.0, 4.171, 3.931], [-1.965, 2.732, 3.931], [3.93, 4.171, 3.931], [1.965, 2.732, 3.931], [-3.94, 5.593, 5.906], [1.959, 6.944, 5.896], [-0.001, 0.039, 5.904], [-1.976, 6.939, 5.875], [-0.007, 5.601, 5.906], [5.897, 6.95, 5.898], [3.93, 5.605, 5.907], [-5.899, 6.948, 5.88], [-3.938, 4.152, 7.875], [-0.009, 9.728, 7.871], [-0.002, 4.171, 7.882], [3.929, 4.188, 7.886], [-1.977, 8.302, 7.818], [1.969, 2.745, 7.832], [-1.966, 2.729, 7.877], [1.955, 8.284, 7.872], [-3.96, 5.612, 9.825], [0.009, 11.181, 9.836], [-0.036, 5.623, 9.851], [3.918, 5.593, 9.9], [-5.909, 6.953, 9.761], [-1.996, 6.942, 9.753], [5.894, 6.953, 9.857], [1.963, 6.942, 9.857], [-1.991, 8.284, 11.666], [0.001, 9.69, 11.761], [1.953, 2.635, 11.763], [3.896, 4.132, 11.844], [2.023, 8.321, 11.796], [-3.902, 4.267, 11.856], [0.056, 4.235, 11.879], [-2.035, 2.682, 11.849], [0.672, 5.76, 13.79], [1.766, 1.458, 13.888], [-3.691, 5.384, 13.999], [5.271, 6.782, 13.97], [-0.014, 10.409, 14.009], [-1.901, 7.473, 13.924], [-0.976, 3.338, 14.126], [3.376, 4.817, 14.151], [2.642, 7.371, 14.118], [5.636, 4.481, 15.442], [-5.763, 4.948, 15.613], [0.206, 8.075, 15.421], [-4.027, 7.613, 15.472], [-1.367, 5.518, 15.576], [1.344, 3.786, 15.522], [-0.346, 1.276, 15.638], [-3.252, 3.262, 15.679], [5.124, 6.594, 17.04], [2.45, 8.187, 16.953], [0.882, 5.934, 17.033], [-1.829, 7.845, 17.118], [3.465, 4.208, 17.028], [-3.569, 5.46, 17.17], [-0.924, 3.413, 17.185], [-0.098, 10.117, 17.168], [1.764, 1.612, 17.195], [-3.994, 7.584, 18.738], [5.572, 4.456, 18.737], [-0.484, 1.248, 18.68], [-1.322, 5.647, 18.662], [0.426, 7.998, 18.794], [-5.734, 4.877, 18.653], [1.285, 3.779, 18.758], [2.995, 6.229, 18.659], [-3.178, 3.193, 18.751], [1.706, 1.517, 20.279], [3.45, 4.099, 20.369], [5.179, 6.604, 20.284], [-3.589, 5.37, 20.252], [-1.818, 7.837, 20.29], [-0.053, 10.261, 20.298], [-0.917, 3.499, 20.277], [0.827, 5.884, 20.419], [2.572, 8.331, 20.357], [-3.976, 7.44, 21.955], [5.634, 4.445, 21.933], [-0.518, 1.333, 21.883], [-1.494, 5.711, 21.876], [0.33, 8.145, 21.92], [-5.726, 4.947, 21.872], [1.31, 3.641, 21.894], [3.07, 6.219, 21.952], [-3.064, 3.187, 21.904]]}, "structure_relaxed_in_r2scan": {"lattice_angstrom": [[7.861, 5.561, 0.0], [-7.861, 5.561, 0.0], [1.612, 2.47, 40.683]], "species": ["Zn", "Zn", "Zn", "Zn", "Zn", "Zn", "Zn", "Zn", "Zn", "Au", "Au", "Au", "Au", "Au", "Au", "Au", "Zn", "Au", "Zn", "Zn", "Zn", "Au", "Zn", "Au", "Zn", "Zn", "Ga", "As", "Ga", "As", "As", "As", "Ga", "Ga", "P", "P", "P", "P", "Ga", "Ga", "Ga", "Ga", "Ga", "Ga", "Ga", "Ga", "As", "As", "As", "As", "Ga", "P", "Ga", "P", "Ga", "P", "Ga", "P", "As", "Ga", "As", "Ga", "As", "Ga", "As", "Ga", "Ga", "P", "Ga", "P", "Ga", "P", "Ga", "P", "As", "Ga", "As", "Ga", "As", "Ga", "As", "Ga", "Ga", "P", "Ga", "P", "Ga", "P", "Ga", "P", "As", "Ga", "As", "Ga", "As", "Ga", "As", "Ga", "Ga", "P", "Ga", "P", "Ga", "P", "Ga", "P", "As", "As", "As", "As", "Ga", "Ga", "Ga", "Ga", "Ga", "Ga", "Ga", "Ga", "P", "P", "P", "P", "Ga", "As", "Ga", "As", "Ga", "As", "As", "Ga", "Zn", "Zn", "Zn", "Zn", "Zn", "Zn", "Zn", "Zn", "Au", "Au", "Au", "Au", "Au", "Au", "Au", "Au", "Au", "Zn", "Zn", "Zn", "Zn", "Zn", "Zn", "Zn", "Zn", "Zn", "Au", "Au", "Au", "Au", "Au", "Au", "Au", "Au", "Au", "Zn", "Zn", "Zn", "Zn", "Zn", "Zn", "Zn", "Zn", "Zn", "Au", "Au", "Au", "Au", "Au", "Au", "Au", "Au", "Au"], "cartesian_positions_angstrom": [[-0.88, 3.28, -17.343], [0.021, 10.082, -17.232], [3.61, 4.128, -17.161], [-3.466, 5.646, -16.974], [1.087, 5.99, -17.169], [5.121, 6.692, -17.032], [-1.832, 7.827, -16.986], [1.972, 1.658, -17.01], [2.644, 8.184, -16.991], [-0.4, 1.182, -15.833], [-1.046, 5.352, -15.814], [-5.654, 4.875, -15.7], [0.32, 8.136, -15.512], [-3.123, 3.433, -15.558], [1.602, 4.036, -15.507], [5.62, 4.52, -15.483], [-4.016, 8.19, -14.849], [2.691, 7.54, -14.16], [-0.621, 3.234, -14.169], [0.068, 10.444, -14.051], [5.398, 6.902, -14.025], [-1.831, 7.203, -13.935], [3.496, 5.136, -13.965], [1.696, 1.528, -13.942], [-3.908, 5.648, -13.789], [0.627, 5.958, -13.718], [-1.974, 2.751, -11.88], [0.067, 4.305, -11.858], [1.991, 8.277, -11.775], [-3.924, 4.218, -11.842], [-0.022, 9.665, -11.808], [3.892, 4.145, -11.781], [1.935, 2.7, -11.744], [-2.022, 8.261, -11.694], [5.915, 6.974, -9.884], [1.968, 6.945, -9.824], [-5.916, 6.927, -9.796], [-2.006, 6.931, -9.763], [-0.009, 11.158, -9.861], [3.94, 5.625, -9.859], [-0.029, 5.642, -9.807], [-3.962, 5.584, -9.822], [-1.962, 2.725, -7.882], [1.956, 8.298, -7.857], [1.968, 2.734, -7.856], [-1.979, 8.301, -7.828], [-0.012, 9.732, -7.878], [3.93, 4.187, -7.877], [-0.001, 4.167, -7.872], [-3.934, 4.155, -7.858], [-3.934, 5.604, -5.897], [1.96, 6.949, -5.897], [-0.001, 0.045, -5.903], [-1.97, 6.945, -5.884], [-0.003, 5.605, -5.899], [5.897, 6.95, -5.905], [3.929, 5.61, -5.899], [-5.896, 6.951, -5.893], [-3.93, 4.171, -3.931], [1.965, 8.293, -3.931], [0.0, 9.732, -3.931], [-1.965, 8.293, -3.931], [0.0, 4.171, -3.931], [-1.965, 2.732, -3.931], [3.93, 4.171, -3.931], [1.965, 2.732, -3.931], [-3.93, 5.61, -1.965], [1.965, 6.951, -1.965], [0.0, 0.049, -1.965], [-1.965, 6.951, -1.965], [0.0, 5.61, -1.965], [5.896, 6.951, -1.965], [3.93, 5.61, -1.965], [-5.896, 6.951, -1.965], [-3.93, 4.171, 0.0], [1.965, 8.293, 0.0], [0.0, 9.732, 0.0], [-1.965, 8.293, 0.0], [0.0, 4.171, 0.0], [-1.965, 2.732, 0.0], [3.93, 4.171, 0.0], [1.965, 2.732, 0.0], [-3.93, 5.61, 1.965], [1.965, 6.951, 1.965], [0.0, 0.049, 1.965], [-1.965, 6.951, 1.965], [0.0, 5.61, 1.965], [5.896, 6.951, 1.965], [3.93, 5.61, 1.965], [-5.896, 6.951, 1.965], [-3.93, 4.171, 3.931], [1.965, 8.293, 3.931], [0.0, 9.732, 3.931], [-1.965, 8.293, 3.931], [0.0, 4.171, 3.931], [-1.965, 2.732, 3.931], [3.93, 4.171, 3.931], [1.965, 2.732, 3.931], [-3.938, 5.6, 5.902], [1.957, 6.949, 5.899], [-0.003, 0.047, 5.899], [-1.975, 6.944, 5.879], [-0.008, 5.606, 5.902], [5.894, 6.953, 5.905], [3.928, 5.611, 5.904], [-5.898, 6.95, 5.884], [-3.942, 4.155, 7.871], [-0.016, 9.73, 7.864], [-0.006, 4.17, 7.876], [3.928, 4.188, 7.882], [-1.983, 8.3, 7.822], [1.966, 2.744, 7.835], [-1.969, 2.727, 7.884], [1.951, 8.291, 7.866], [-3.967, 5.61, 9.821], [0.006, 11.172, 9.832], [-0.031, 5.642, 9.822], [3.915, 5.6, 9.889], [-5.916, 6.948, 9.763], [-2.003, 6.937, 9.756], [5.897, 6.95, 9.873], [1.966, 6.949, 9.842], [-2.012, 8.263, 11.681], [-0.005, 9.672, 11.751], [1.937, 2.63, 11.77], [3.88, 4.123, 11.813], [2.005, 8.28, 11.807], [-3.929, 4.269, 11.86], [0.068, 4.257, 11.854], [-2.03, 2.732, 11.836], [0.66, 5.787, 13.776], [1.774, 1.454, 13.899], [-3.687, 5.44, 13.976], [5.284, 6.808, 14.004], [-0.01, 10.387, 14.0], [-1.91, 7.512, 13.975], [-0.934, 3.321, 14.105], [3.431, 4.823, 14.115], [2.65, 7.386, 14.154], [5.67, 4.477, 15.472], [-5.76, 4.961, 15.629], [0.198, 8.073, 15.418], [-4.045, 7.636, 15.477], [-1.372, 5.491, 15.562], [1.368, 3.791, 15.484], [-0.307, 1.268, 15.611], [-3.256, 3.31, 15.66], [5.095, 6.602, 17.0], [2.455, 8.203, 16.929], [0.92, 5.941, 16.955], [-1.846, 7.832, 17.121], [3.462, 4.239, 16.99], [-3.565, 5.518, 17.181], [-0.92, 3.382, 17.132], [-0.07, 10.12, 17.179], [1.771, 1.589, 17.206], [-4.016, 7.63, 18.754], [5.575, 4.481, 18.714], [-0.505, 1.258, 18.675], [-1.263, 5.612, 18.618], [0.439, 7.978, 18.772], [-5.702, 4.843, 18.673], [1.261, 3.782, 18.727], [2.985, 6.238, 18.623], [-3.128, 3.222, 18.751], [1.696, 1.492, 20.267], [3.456, 4.117, 20.362], [5.142, 6.613, 20.294], [-3.573, 5.386, 20.249], [-1.808, 7.845, 20.25], [-0.049, 10.234, 20.291], [-0.907, 3.518, 20.314], [0.793, 5.859, 20.434], [2.591, 8.31, 20.352], [-3.952, 7.445, 21.972], [5.644, 4.45, 21.924], [-0.521, 1.357, 21.884], [-1.54, 5.771, 21.921], [0.315, 8.105, 21.948], [-5.74, 4.917, 21.871], [1.361, 3.598, 21.893], [3.002, 6.2, 21.974], [-3.044, 3.171, 21.941]]}}, {"contact_face": "(110)", "contact_strains_percent": [2.0, 1.9], "area_angstrom2": 43.7, "formula": "As14Au21Ga26P12Zn19", "electron_barrier_eV": 1.15, "hole_barrier_eV": 0.66, "interface_energy_J_per_m2": 0.75, "k_mesh": [6, 4, 1], "largest_force_eV_per_angstrom": 0.052, "relaxation_settled": true, "thickest_mixed_layer_angstrom": 0.0, "contact_atoms": 40, "contact_atoms_over_3.6_angstrom_from_the_semiconductors": 30, "structure_from_the_learned_potential": {"lattice_angstrom": [[0.0, 5.561, 0.0], [-7.861, 0.0, 0.0], [-0.127, 0.075, 41.073]], "species": ["Au", "Zn", "Zn", "Au", "Zn", "Au", "Au", "Au", "Zn", "Au", "Zn", "As", "Ga", "As", "Ga", "P", "P", "Ga", "Ga", "Ga", "Ga", "As", "As", "Ga", "P", "Ga", "P", "As", "Ga", "As", "Ga", "Ga", "P", "Ga", "P", "As", "Ga", "As", "Ga", "Ga", "P", "Ga", "P", "As", "Ga", "As", "Ga", "Ga", "P", "Ga", "P", "As", "As", "Ga", "Ga", "Ga", "Ga", "P", "P", "Ga", "As", "Ga", "As", "Au", "Zn", "Zn", "Au", "Au", "Au", "Au", "Zn", "Zn", "Zn", "Au", "Au", "Zn", "Au", "Zn", "Au", "Zn", "Au", "Zn", "Au", "Zn", "Au", "Zn", "Au", "Zn", "Au", "Zn", "Au", "Zn"], "cartesian_positions_angstrom": [[-0.685, 1.67, -16.404], [-5.918, 0.941, -16.151], [-0.606, 4.404, -16.258], [-3.048, 5.371, -16.195], [-3.275, 2.706, -15.961], [-5.785, 3.814, -16.021], [-7.348, 5.465, -14.118], [-4.96, 1.992, -13.906], [-4.394, 5.034, -14.01], [-2.105, 1.401, -13.943], [-7.52, 2.626, -14.116], [0.004, 4.23, -11.909], [-1.966, 2.715, -11.835], [-3.901, 4.205, -11.806], [-5.875, 2.797, -11.617], [-1.948, 1.413, -9.841], [-5.897, 1.362, -9.782], [-3.908, 5.635, -9.834], [-0.009, 5.609, -9.845], [-1.96, 2.731, -7.856], [-5.889, 2.737, -7.838], [0.002, 4.166, -7.878], [-3.921, 4.172, -7.877], [-3.926, 0.039, -5.901], [-5.892, 1.383, -5.888], [0.0, 0.045, -5.902], [-1.964, 1.387, -5.895], [-3.93, 4.171, -3.931], [-5.896, 2.732, -3.931], [0.0, 4.171, -3.931], [-1.965, 2.732, -3.931], [-3.93, 0.049, -1.965], [-5.896, 1.39, -1.965], [0.0, 0.049, -1.965], [-1.965, 1.39, -1.965], [-3.93, 4.171, 0.0], [-5.896, 2.732, 0.0], [0.0, 4.171, 0.0], [-1.965, 2.732, 0.0], [-3.93, 0.049, 1.965], [-5.896, 1.39, 1.965], [0.0, 0.049, 1.965], [-1.965, 1.39, 1.965], [-3.93, 4.171, 3.931], [-5.896, 2.732, 3.931], [0.0, 4.171, 3.931], [-1.965, 2.732, 3.931], [-3.931, 0.036, 5.905], [-5.897, 1.381, 5.886], [-0.005, 0.043, 5.903], [-1.97, 1.384, 5.892], [-3.93, 4.166, 7.88], [-0.006, 4.161, 7.876], [-5.898, 2.732, 7.838], [-1.968, 2.727, 7.852], [-3.925, 5.627, 9.84], [-0.019, 5.602, 9.845], [-5.909, 1.357, 9.781], [-1.963, 1.402, 9.832], [-5.87, 2.782, 11.627], [-3.914, 4.21, 11.822], [-1.986, 2.712, 11.816], [-0.008, 4.209, 11.898], [-2.125, 1.43, 13.937], [-4.526, 4.905, 14.052], [-7.547, 2.558, 14.062], [-4.986, 1.915, 13.916], [-7.368, 5.417, 14.115], [-5.95, 3.703, 16.058], [-3.165, 5.503, 16.177], [-3.325, 2.822, 15.922], [-0.744, 4.468, 16.23], [-5.992, 0.858, 16.165], [-0.74, 1.737, 16.405], [-2.102, 3.495, 18.349], [-2.022, 0.72, 18.551], [-7.25, 5.498, 18.414], [-7.163, 2.773, 18.337], [-4.581, 1.84, 18.161], [-4.671, 4.62, 18.254], [-0.491, 1.84, 20.565], [-0.704, 4.541, 20.558], [-5.915, 3.644, 20.531], [-5.75, 0.898, 20.5], [-3.368, 5.082, 20.529], [-3.285, 2.32, 20.521], [-7.202, 5.539, 22.666], [-7.147, 2.817, 22.789], [-4.598, 1.78, 22.858], [-4.666, 4.569, 22.786], [-2.124, 3.471, 22.717], [-2.023, 0.69, 22.521]]}, "structure_relaxed_in_r2scan": {"lattice_angstrom": [[0.0, 5.561, 0.0], [-7.861, 0.0, 0.0], [-0.257, 0.288, 41.251]], "species": ["Au", "Zn", "Zn", "Au", "Zn", "Au", "Au", "Au", "Zn", "Au", "Zn", "As", "Ga", "As", "Ga", "P", "P", "Ga", "Ga", "Ga", "Ga", "As", "As", "Ga", "P", "Ga", "P", "As", "Ga", "As", "Ga", "Ga", "P", "Ga", "P", "As", "Ga", "As", "Ga", "Ga", "P", "Ga", "P", "As", "Ga", "As", "Ga", "Ga", "P", "Ga", "P", "As", "As", "Ga", "Ga", "Ga", "Ga", "P", "P", "Ga", "As", "Ga", "As", "Au", "Zn", "Zn", "Au", "Au", "Au", "Au", "Zn", "Zn", "Zn", "Au", "Au", "Zn", "Au", "Zn", "Au", "Zn", "Au", "Zn", "Au", "Zn", "Au", "Zn", "Au", "Zn", "Au", "Zn", "Au", "Zn"], "cartesian_positions_angstrom": [[-0.585, 1.48, -16.349], [-5.796, 0.99, -16.086], [-0.639, 4.233, -16.297], [-3.106, 5.344, -16.214], [-3.246, 2.638, -16.054], [-5.769, 3.885, -16.049], [-7.566, 5.354, -14.113], [-4.87, 2.09, -13.906], [-4.328, 5.126, -13.933], [-2.11, 1.406, -13.95], [-7.461, 2.524, -14.05], [-0.028, 4.234, -11.838], [-1.99, 2.722, -11.842], [-3.941, 4.197, -11.759], [-5.926, 2.779, -11.654], [-1.969, 1.434, -9.83], [-5.918, 1.389, -9.782], [-3.93, 5.668, -9.823], [-0.024, 5.65, -9.832], [-1.971, 2.749, -7.855], [-5.903, 2.759, -7.841], [-0.012, 4.186, -7.876], [-3.933, 4.189, -7.875], [-3.932, 0.052, -5.897], [-5.898, 1.395, -5.892], [-0.004, 0.054, -5.9], [-1.969, 1.396, -5.896], [-3.93, 4.171, -3.931], [-5.896, 2.732, -3.931], [0.0, 4.171, -3.931], [-1.965, 2.732, -3.931], [-3.93, 0.049, -1.965], [-5.896, 1.39, -1.965], [0.0, 0.049, -1.965], [-1.965, 1.39, -1.965], [-3.93, 4.171, 0.0], [-5.896, 2.732, 0.0], [0.0, 4.171, 0.0], [-1.965, 2.732, 0.0], [-3.93, 0.049, 1.965], [-5.896, 1.39, 1.965], [0.0, 0.049, 1.965], [-1.965, 1.39, 1.965], [-3.93, 4.171, 3.931], [-5.896, 2.732, 3.931], [0.0, 4.171, 3.931], [-1.965, 2.732, 3.931], [-3.932, 0.048, 5.893], [-5.898, 1.389, 5.885], [-0.004, 0.052, 5.894], [-1.97, 1.39, 5.888], [-3.932, 4.18, 7.864], [-0.012, 4.174, 7.86], [-5.902, 2.751, 7.83], [-1.971, 2.74, 7.843], [-3.929, 5.656, 9.811], [-0.024, 5.632, 9.813], [-5.919, 1.372, 9.763], [-1.967, 1.417, 9.807], [-5.918, 2.777, 11.617], [-3.934, 4.176, 11.732], [-1.992, 2.688, 11.822], [-0.035, 4.21, 11.817], [-2.137, 1.385, 13.922], [-4.41, 5.024, 13.915], [-7.523, 2.502, 14.014], [-4.924, 2.002, 13.877], [-7.511, 5.349, 14.08], [-5.891, 3.758, 16.049], [-3.221, 5.456, 16.16], [-3.292, 2.763, 15.933], [-0.752, 4.412, 16.262], [-5.965, 0.863, 16.045], [-0.718, 1.666, 16.365], [-2.103, 3.354, 18.396], [-2.026, 0.604, 18.532], [-7.191, 5.661, 18.408], [-7.216, 2.901, 18.337], [-4.66, 1.825, 18.22], [-4.66, 4.594, 18.311], [-0.457, 1.868, 20.696], [-0.617, 4.609, 20.647], [-5.886, 3.575, 20.6], [-5.752, 0.753, 20.566], [-3.291, 5.002, 20.619], [-3.238, 2.226, 20.552], [-7.142, 5.743, 22.888], [-7.188, 2.992, 22.973], [-4.626, 1.741, 22.819], [-4.674, 4.516, 22.896], [-2.124, 3.326, 22.819], [-1.999, 0.572, 22.703]]}}, {"contact_face": "(210)", "contact_strains_percent": [1.9, -3.3], "area_angstrom2": 65.6, "formula": "As21Au24Ga39P18Zn26", "electron_barrier_eV": 1.2, "hole_barrier_eV": 0.61, "interface_energy_J_per_m2": 0.74, "k_mesh": [4, 4, 1], "largest_force_eV_per_angstrom": 0.051, "relaxation_settled": true, "thickest_mixed_layer_angstrom": 0.0, "contact_atoms": 50, "contact_atoms_over_3.6_angstrom_from_the_semiconductors": 34, "structure_from_the_learned_potential": {"lattice_angstrom": [[3.93, 5.561, 0.0], [-7.861, 5.561, 0.0], [2.5, -2.042, 38.517]], "species": ["Zn", "Zn", "Zn", "Au", "Au", "Zn", "Zn", "Au", "Au", "Au", "Au", "Zn", "Zn", "Zn", "As", "Ga", "Ga", "Ga", "As", "As", "P", "P", "P", "Ga", "Ga", "Ga", "Ga", "Ga", "Ga", "As", "As", "As", "Ga", "P", "Ga", "P", "Ga", "P", "As", "Ga", "As", "Ga", "As", "Ga", "Ga", "P", "Ga", "P", "Ga", "P", "As", "Ga", "As", "Ga", "As", "Ga", "Ga", "P", "Ga", "P", "Ga", "P", "As", "Ga", "As", "Ga", "As", "Ga", "Ga", "P", "Ga", "P", "Ga", "P", "As", "As", "As", "Ga", "Ga", "Ga", "Ga", "Ga", "Ga", "P", "P", "P", "As", "As", "Ga", "As", "Ga", "Ga", "Zn", "Zn", "Zn", "Au", "Au", "Au", "Zn", "Au", "Zn", "Zn", "Au", "Au", "Zn", "Zn", "Zn", "Au", "Au", "Au", "Zn", "Zn", "Zn", "Au", "Au", "Au", "Zn", "Zn", "Zn", "Au", "Au", "Au", "Zn", "Zn", "Zn", "Au", "Au", "Au"], "cartesian_positions_angstrom": [[-0.936, 7.056, -16.283], [1.521, 5.459, -16.235], [-3.856, 9.021, -15.806], [-7.747, 6.036, -15.998], [-5.231, 4.302, -15.55], [-2.525, 4.603, -15.201], [0.026, 3.044, -15.006], [-5.533, 7.536, -14.317], [-0.251, 5.512, -14.214], [-2.52, 7.39, -14.121], [2.204, 6.986, -14.003], [-0.028, 8.233, -13.938], [-7.201, 5.704, -13.551], [-4.225, 5.587, -13.393], [-0.004, 4.259, -11.976], [-5.878, 8.377, -11.932], [-1.868, 2.694, -11.792], [-2.065, 8.225, -11.736], [-3.897, 9.82, -11.768], [-3.941, 4.036, -11.616], [-5.88, 7.008, -9.907], [1.985, 6.943, -9.823], [-1.976, 6.89, -9.805], [0.021, 5.588, -9.901], [-3.897, 11.202, -9.791], [-3.961, 5.614, -9.738], [-1.973, 8.273, -7.855], [-1.958, 2.739, -7.869], [-5.877, 8.314, -7.901], [0.01, 4.172, -7.905], [-3.907, 9.743, -7.85], [-3.946, 4.151, -7.816], [-3.938, 5.614, -5.878], [-1.964, 6.936, -5.889], [0.008, 0.053, -5.888], [-5.893, 6.966, -5.917], [0.006, 5.595, -5.913], [1.967, 6.95, -5.901], [-3.93, 4.171, -3.931], [-1.965, 8.293, -3.931], [-3.93, 9.732, -3.931], [-5.896, 8.293, -3.931], [0.0, 4.171, -3.931], [-1.965, 2.732, -3.931], [-3.93, 5.61, -1.965], [-1.965, 6.951, -1.965], [0.0, 0.049, -1.965], [-5.896, 6.951, -1.965], [0.0, 5.61, -1.965], [1.965, 6.951, -1.965], [-3.93, 4.171, 0.0], [-1.965, 8.293, 0.0], [-3.93, 9.732, 0.0], [-5.896, 8.293, 0.0], [0.0, 4.171, 0.0], [-1.965, 2.732, 0.0], [-3.93, 5.61, 1.965], [-1.965, 6.951, 1.965], [0.0, 0.049, 1.965], [-5.896, 6.951, 1.965], [0.0, 5.61, 1.965], [1.965, 6.951, 1.965], [-3.93, 4.171, 3.931], [-1.965, 8.293, 3.931], [-3.93, 9.732, 3.931], [-5.896, 8.293, 3.931], [0.0, 4.171, 3.931], [-1.965, 2.732, 3.931], [-3.934, 5.599, 5.903], [-1.97, 6.947, 5.897], [-0.005, 0.042, 5.895], [-5.898, 6.944, 5.903], [-0.001, 5.609, 5.886], [1.962, 6.949, 5.895], [0.004, 4.152, 7.832], [-3.94, 9.733, 7.863], [-3.939, 4.165, 7.879], [-1.969, 2.731, 7.866], [-1.977, 8.297, 7.866], [-5.895, 8.282, 7.882], [-0.003, 5.61, 9.761], [-3.932, 11.155, 9.836], [-3.944, 5.613, 9.838], [-1.962, 6.924, 9.815], [1.959, 6.954, 9.838], [-5.914, 6.956, 9.881], [-3.903, 9.641, 11.747], [-0.02, 4.225, 11.766], [-2.001, 2.759, 11.802], [-3.997, 4.24, 11.858], [-1.946, 8.193, 11.817], [-5.936, 8.299, 11.868], [0.156, 6.138, 13.281], [-7.358, 5.372, 13.653], [-4.239, 5.787, 13.846], [-1.523, 1.509, 14.042], [-2.053, 7.175, 14.183], [-6.2, 7.568, 14.298], [-3.64, 2.992, 14.32], [-1.208, 4.332, 14.572], [-4.027, 8.597, 15.245], [1.466, 4.74, 15.123], [-5.513, 4.133, 15.67], [-4.069, 11.208, 16.121], [-0.256, 2.677, 16.311], [-2.989, 4.57, 16.377], [-5.413, 6.55, 16.678], [-2.747, 7.108, 17.077], [2.091, 3.536, 17.422], [-0.353, 5.366, 17.175], [-0.364, 7.927, 17.75], [-3.067, 9.717, 18.023], [1.96, 6.182, 17.977], [-4.433, 4.944, 18.597], [0.56, 1.395, 18.665], [-1.903, 3.162, 18.424], [-1.931, 5.72, 19.365], [-4.486, 7.586, 19.221], [0.419, 4.006, 19.529], [-1.981, 8.284, 19.998], [3.041, 4.716, 20.075], [0.47, 6.56, 20.347], [-3.399, 3.636, 20.686], [-6.243, 5.402, 20.581], [-0.97, 1.804, 20.845], [-3.63, 6.326, 21.443], [1.662, 2.336, 21.322], [-1.137, 4.494, 21.745]]}, "structure_relaxed_in_r2scan": {"lattice_angstrom": [[3.93, 5.561, 0.0], [-7.861, 5.561, 0.0], [2.425, -2.298, 38.416]], "species": ["Zn", "Zn", "Zn", "Au", "Au", "Zn", "Zn", "Au", "Au", "Au", "Au", "Zn", "Zn", "Zn", "As", "Ga", "Ga", "Ga", "As", "As", "P", "P", "P", "Ga", "Ga", "Ga", "Ga", "Ga", "Ga", "As", "As", "As", "Ga", "P", "Ga", "P", "Ga", "P", "As", "Ga", "As", "Ga", "As", "Ga", "Ga", "P", "Ga", "P", "Ga", "P", "As", "Ga", "As", "Ga", "As", "Ga", "Ga", "P", "Ga", "P", "Ga", "P", "As", "Ga", "As", "Ga", "As", "Ga", "Ga", "P", "Ga", "P", "Ga", "P", "As", "As", "As", "Ga", "Ga", "Ga", "Ga", "Ga", "Ga", "P", "P", "P", "As", "As", "Ga", "As", "Ga", "Ga", "Zn", "Zn", "Zn", "Au", "Au", "Au", "Zn", "Au", "Zn", "Zn", "Au", "Au", "Zn", "Zn", "Zn", "Au", "Au", "Au", "Zn", "Zn", "Zn", "Au", "Au", "Au", "Zn", "Zn", "Zn", "Au", "Au", "Au", "Zn", "Zn", "Zn", "Au", "Au", "Au"], "cartesian_positions_angstrom": [[-0.948, 7.153, -16.218], [1.461, 5.52, -16.242], [-3.84, 9.02, -15.845], [-7.824, 6.031, -15.977], [-5.27, 4.36, -15.493], [-2.568, 4.482, -15.187], [-0.051, 3.039, -15.006], [-5.557, 7.525, -14.388], [-0.301, 5.502, -14.155], [-2.536, 7.399, -14.087], [2.182, 6.936, -13.97], [-0.043, 8.232, -13.902], [-7.123, 5.6, -13.596], [-4.227, 5.614, -13.369], [0.005, 4.242, -11.963], [-5.867, 8.346, -11.992], [-1.881, 2.687, -11.803], [-2.071, 8.203, -11.721], [-3.905, 9.812, -11.775], [-3.948, 4.046, -11.6], [-5.884, 7.016, -9.913], [1.982, 6.948, -9.811], [-1.973, 6.89, -9.777], [0.023, 5.598, -9.898], [-3.896, 11.204, -9.801], [-3.965, 5.625, -9.726], [-1.969, 8.275, -7.84], [-1.962, 2.737, -7.862], [-5.881, 8.308, -7.904], [0.009, 4.172, -7.909], [-3.909, 9.743, -7.858], [-3.943, 4.156, -7.808], [-3.939, 5.618, -5.874], [-1.962, 6.938, -5.882], [0.008, 0.05, -5.893], [-5.894, 6.969, -5.915], [0.008, 5.597, -5.916], [1.971, 6.953, -5.897], [-3.93, 4.171, -3.931], [-1.965, 8.293, -3.931], [-3.93, 9.732, -3.931], [-5.896, 8.293, -3.931], [0.0, 4.171, -3.931], [-1.965, 2.732, -3.931], [-3.93, 5.61, -1.965], [-1.965, 6.951, -1.965], [0.0, 0.049, -1.965], [-5.896, 6.951, -1.965], [0.0, 5.61, -1.965], [1.965, 6.951, -1.965], [-3.93, 4.171, 0.0], [-1.965, 8.293, 0.0], [-3.93, 9.732, 0.0], [-5.896, 8.293, 0.0], [0.0, 4.171, 0.0], [-1.965, 2.732, 0.0], [-3.93, 5.61, 1.965], [-1.965, 6.951, 1.965], [0.0, 0.049, 1.965], [-5.896, 6.951, 1.965], [0.0, 5.61, 1.965], [1.965, 6.951, 1.965], [-3.93, 4.171, 3.931], [-1.965, 8.293, 3.931], [-3.93, 9.732, 3.931], [-5.896, 8.293, 3.931], [0.0, 4.171, 3.931], [-1.965, 2.732, 3.931], [-3.933, 5.609, 5.9], [-1.969, 6.962, 5.906], [-0.003, 0.054, 5.894], [-5.895, 6.958, 5.909], [-0.002, 5.619, 5.887], [1.963, 6.964, 5.904], [0.004, 4.171, 7.841], [-3.942, 9.757, 7.868], [-3.937, 4.182, 7.879], [-1.969, 2.743, 7.88], [-1.979, 8.315, 7.873], [-5.894, 8.296, 7.889], [-0.011, 5.637, 9.768], [-3.921, 11.178, 9.849], [-3.95, 5.648, 9.825], [-1.965, 6.952, 9.825], [1.959, 6.977, 9.859], [-5.912, 6.987, 9.883], [-3.914, 9.655, 11.751], [-0.006, 4.236, 11.766], [-2.014, 2.832, 11.819], [-4.015, 4.288, 11.861], [-1.949, 8.218, 11.851], [-5.94, 8.272, 11.94], [0.134, 6.168, 13.262], [-7.328, 5.431, 13.612], [-4.184, 5.817, 13.866], [-1.563, 1.505, 14.05], [-2.026, 7.188, 14.23], [-6.144, 7.575, 14.36], [-3.644, 3.028, 14.339], [-1.162, 4.314, 14.528], [-3.957, 8.586, 15.308], [1.531, 4.702, 15.07], [-5.51, 4.234, 15.611], [-4.032, 11.241, 16.057], [-0.221, 2.705, 16.321], [-2.961, 4.695, 16.315], [-5.316, 6.603, 16.716], [-2.663, 7.124, 17.162], [2.106, 3.572, 17.386], [-0.315, 5.404, 17.094], [-0.279, 8.013, 17.402], [-3.081, 9.723, 18.009], [1.953, 6.197, 17.953], [-4.445, 4.933, 18.57], [0.549, 1.345, 18.61], [-1.927, 3.167, 18.346], [-1.958, 5.607, 19.399], [-4.491, 7.594, 19.226], [0.4, 3.933, 19.444], [-1.881, 8.183, 19.82], [2.986, 4.679, 20.069], [0.404, 6.43, 20.324], [-3.427, 3.544, 20.664], [-6.265, 5.283, 20.513], [-1.078, 1.754, 20.69], [-3.732, 6.223, 21.376], [1.558, 2.225, 21.272], [-1.142, 4.231, 21.745]]}}], "notes_on_the_results": {"notes": ["the search could add or remove atoms at the chemical potentials given, as if from a reservoir, and the interface energy includes what that gained; had the two crystals been their only source, with pure elements left over or the alloy's proportions shifted, the same cells would give 0.82 J/m², or less if those elements reacted in turn"]}, "run_times": ["structure search with the learned potential PET-MAD, 5 runs (92 to 188 atoms): 369 to 1,142 s each on 16 vCPUs (AMD EPYC, Intel Xeon).", "r²SCAN relaxation in our DFT code, 4 runs (92 to 188 atoms): 130 to 442 s each on 16 vCPUs (AMD EPYC, Intel Xeon).", "r²SCAN single point in our DFT code (188 atoms): 548 s on 60 vCPUs (AMD EPYC).", "r²SCAN single point in our DFT code (183 atoms): 451 s on 60 vCPUs (Intel Xeon).", "r²SCAN single point in our DFT code, 2 runs (92 to 128 atoms): 214 to 274 s each on 16 vCPUs (Intel Xeon)."]}